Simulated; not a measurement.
{"material": "amorphous SiO₂/largely crystalline HfO₂ with an oxide layer of 50% La and 50% U", "family": "dipole layers between amorphous silica and largely crystalline hafnia", "design": {"dopant": "U", "codopant": "La", "share": 50}, "added_cations_1e14_per_cm2": {"La": 3.63, "U": 3.63}, "method": "Learned potentials made this structure. NEP89 quenched the two films, and PET-MAD relaxed them, and then, with every mass set to 25 u, melted the middle of the stack at 5000 K, held it at 3200 K for 4.5 ps, cooled it to 1400 K in 9 ps and then to 100 K, and relaxed it. r²SCAN at 500 eV (PAW, Γ point, dipole correction) then relaxed it for up to 12 steps, towards 0.12 eV/Å. Atoms tagged 0 stayed where the potentials put them, and those tagged 2 moved as one body. The undoped stacks' and crystalline oxides' values were calculated beforehand in the DFT code, with the same PAW files. A threshold shift is the vacuum step of a blank, which is the same stack with a layer of HfO₂, less this stack's.", "check_against_measurements": "This method missed its check: for six elements, differences between mean shifts were 0.32 V off, where 0.25 was allowed and predicting no change gives 0.44. That supports a large change's direction, and not its size. The other quantities are unchecked. No measured shift was compared for U.", "limits": "There is no silicon channel, gate metal or fixed charge, and the layer was put at the interface by hand. The potentials have no explicit long-range electrostatics. PET-MAD's energies favour large dipoles more than r²SCAN's do, so it probably exaggerates differences between layers. The slab's free faces can set its gap. The melt's height is fixed by an assumed volume for each oxide, which the added thickness mostly repeats.", "note": "This is one small glass. Its step scatters from glass to glass by 0.6 to 1.2 V, depending on the layer, so only the mean of many is a prediction. A state's shares are as the DFT code divides it among the atoms, and another division would give other shares.", "zero_of_the_shifts": "The blank only adds HfO₂ to HfO₂, which should shift nothing, yet its vacuum step lies 0.26 ± 0.05 V from that of the stack with no layer, for an unknown cause. So the zero of these shifts is unsure by about that much, and those from the blank were mostly more negative than the measured ones.", "threshold_shift_of_all_cells_V": {"mean": -0.339, "standard_error": 0.064, "cells": 125, "mean_from_the_stack_with_no_layer": -0.081}, "r2SCAN": {"vacuum_step_hafnia_less_silica_eV": -1.175, "slab_gap_eV": 1.865, "highest_filled_state_shares": {"O": 0.93, "Si": 0.0, "Hf": 0.04, "U": 0.02, "La": 0.01}, "lowest_empty_state_shares": {"O": 0.13, "Si": 0.0, "Hf": 0.01, "U": 0.86, "La": 0.0}, "threshold_shift_V": 0.168, "largest_force_left_eV_per_angstrom": 0.084, "dopants": {"La": {"effective_coordination_number": 5.52, "oxygen_bond_angstrom": 2.423, "share_of_its_oxygens_on_Si": 0.25, "share_of_its_oxygens_on_Hf": 0.71}, "U": {"effective_coordination_number": 4.94, "oxygen_bond_angstrom": 2.047, "share_of_its_oxygens_on_Si": 0.14, "share_of_its_oxygens_on_Hf": 0.73}}, "Si_O_Si_bridges": 44, "oxygens_on_one_Si": 8, "O_O_bonds": 0}, "structure_from_the_learned_potentials": {"cell_angstrom": [10.5, 10.5, 30.0], "elements": "O Si O Si O O O O O O Si O Si O O O O Si O Si O O O Si O O Si O O O O Si Si Si O O Si O Si O O O O O O O Si Si Si O Si O Si Si O Si O O O O Si O Si Si O O O O O O Si O O Hf O O Hf Hf Hf Hf O Hf O O Hf O Hf Hf Hf Hf O Hf O O O Hf O O Hf Hf O O O O O O O O O O O Hf Hf O O O O O Hf O Hf Hf O Hf Hf O O O Hf O O O O O O O Hf O O O O O O O U O O O La O O O U O O O La O U U O O La O O O La O O O", "tags": "01110011101001001010010001100110000011100011000111010000011110111111101121121222211212222111122112211222212212121121222121121112222112111112121111111111111111111111111111", "positions_angstrom": [[3.092, 1.121, 7.565], [1.596, 9.545, 10.723], [5.428, 5.766, 9.57], [6.235, 9.113, 11.055], [2.183, 6.984, 5.774], [3.866, 6.94, 7.814], [7.749, 2.977, 16.348], [0.955, 8.082, 10.491], [4.376, 9.379, 13.931], [9.058, 6.115, 8.483], [3.945, 10.132, 12.595], [5.565, 9.463, 7.406], [1.804, 0.98, 8.53], [2.658, 5.977, 9.902], [3.583, 2.873, 5.751], [0.832, 9.074, 6.412], [1.762, 2.117, 9.665], [8.568, 6.41, 6.972], [2.073, 10.054, 9.268], [7.041, 9.083, 7.968], [3.903, 4.361, 8.048], [1.1, 6.538, 16.744], [1.005, 6.893, 8.085], [4.42, 4.039, 6.533], [9.868, 6.897, 6.083], [5.53, 7.676, 11.296], [8.369, 2.748, 9.683], [9.535, 0.22, 5.404], [8.294, 2.97, 8.033], [1.285, 2.591, 12.254], [5.172, 10.26, 11.474], [8.001, 0.454, 5.937], [0.483, 0.132, 6.139], [3.167, 1.306, 5.96], [6.786, 10.088, 5.199], [8.024, 4.979, 6.35], [3.948, 4.122, 15.196], [6.744, 1.366, 14.394], [8.945, 5.68, 10.013], [7.524, 7.674, 7.214], [7.779, 2.079, 5.758], [0.487, 0.898, 7.585], [6.894, 9.097, 9.565], [6.587, 8.37, 17.576], [7.997, 10.326, 7.466], [5.934, 3.531, 6.74], [3.774, 6.914, 6.17], [0.757, 1.875, 10.914], [6.677, 2.789, 15.171], [2.761, 9.349, 11.796], [7.532, 3.424, 6.682], [5.927, 5.116, 11.973], [3.947, 5.738, 8.921], [5.308, 9.598, 5.809], [4.627, 8.132, 5.458], [0.841, 7.464, 6.561], [4.285, 0.281, 5.392], [9.827, 2.365, 10.385], [7.468, 9.319, 12.091], [0.57, 0.252, 11.21], [2.227, 2.034, 13.508], [4.343, 5.45, 5.706], [1.182, 6.68, 9.691], [6.206, 6.263, 10.893], [8.234, 4.267, 10.249], [3.252, 4.987, 16.346], [5.162, 3.16, 15.725], [6.901, 6.681, 13.799], [6.986, 3.956, 14.035], [1.712, 0.873, 5.327], [6.164, 5.274, 13.566], [7.825, 6.625, 10.768], [3.762, 3.11, 22.795], [10.247, 5.709, 15.451], [10.456, 1.402, 20.979], [8.963, 8.357, 24.749], [9.382, 6.472, 20.648], [10.26, 3.106, 24.377], [2.348, 8.358, 23.276], [5.012, 3.106, 24.379], [6.483, 10.106, 22.987], [9.542, 2.338, 17.23], [0.945, 1.211, 17.233], [9.012, 6.605, 22.791], [3.521, 10.067, 20.724], [8.962, 1.359, 24.749], [10.259, 6.605, 24.377], [10.261, 10.105, 24.378], [7.597, 1.356, 23.273], [6.6, 8.105, 19.567], [2.519, 8.297, 21.231], [3.899, 2.95, 20.599], [2.894, 3.293, 14.284], [9.012, 10.105, 22.792], [3.714, 8.359, 24.752], [1.169, 8.217, 18.627], [9.568, 0.701, 18.802], [3.713, 4.863, 24.753], [2.347, 4.859, 23.277], [8.44, 7.859, 16.942], [2.086, 10.049, 19.292], [0.904, 4.856, 24.799], [3.713, 1.359, 24.752], [8.963, 4.858, 24.75], [1.234, 6.608, 22.988], [5.506, 3.353, 19.493], [9.013, 3.106, 22.791], [6.156, 8.355, 24.797], [3.084, 4.847, 20.924], [6.485, 3.106, 22.988], [2.816, 6.961, 18.879], [5.011, 10.105, 24.378], [1.236, 1.421, 19.272], [7.604, 8.802, 15.227], [6.155, 1.356, 24.8], [1.583, 9.001, 14.499], [1.234, 3.106, 22.99], [1.234, 10.108, 22.989], [7.598, 4.856, 23.274], [4.941, 1.044, 20.457], [2.346, 1.358, 23.278], [3.8, 6.756, 20.572], [7.949, 4.878, 20.948], [7.597, 8.357, 23.274], [6.494, 1.501, 19.236], [8.099, 2.914, 18.878], [9.857, 7.825, 15.336], [3.762, 10.108, 22.794], [5.01, 6.606, 24.377], [6.483, 6.606, 22.987], [3.763, 6.609, 22.793], [8.167, 6.846, 18.954], [7.854, 1.466, 21.121], [0.905, 8.357, 24.801], [7.294, 10.071, 19.5], [9.384, 0.692, 15.877], [9.308, 3.255, 20.665], [0.243, 6.504, 19.176], [9.547, 9.653, 13.473], [0.905, 1.356, 24.801], [4.895, 8.648, 20.445], [6.155, 4.855, 24.799], [7.895, 8.228, 21.182], [2.736, 2.754, 19.003], [0.519, 10.095, 15.72], [10.008, 8.911, 17.602], [10.472, 4.8, 21.032], [2.532, 1.395, 21.168], [1.687, 4.823, 18.327], [4.691, 5.286, 14.277], [10.342, 8.696, 20.357], [0.072, 3.128, 18.939], [8.619, 7.936, 13.59], [7.418, 1.736, 10.464], [1.258, 1.179, 14.444], [5.89, 0.934, 17.516], [6.882, 4.86, 18.343], [0.022, 5.759, 10.414], [9.123, 10.284, 20.542], [2.755, 7.269, 15.425], [5.554, 6.304, 19.68], [8.492, 5.923, 16.459], [8.141, 0.981, 12.538], [3.44, 1.16, 12.87], [4.271, 7.806, 16.27], [9.476, 6.132, 13.53], [5.682, 9.924, 15.859], [1.637, 6.303, 14.29], [1.988, 8.987, 16.857], [10.478, 3.918, 16.34]]}, "structure_after_r2SCAN": {"cell_angstrom": [10.5, 10.5, 30.0], "elements": "O Si O Si O O O O O O Si O Si O O O O Si O Si O O O Si O O Si O O O O Si Si Si O O Si O Si O O O O O O O Si Si Si O Si O Si Si O Si O O O O Si O Si Si O O O O O O Si O O Hf O O Hf Hf Hf Hf O Hf O O Hf O Hf Hf Hf Hf O Hf O O O Hf O O Hf Hf O O O O O O O O O O O Hf Hf O O O O O Hf O Hf Hf O Hf Hf O O O Hf O O O O O O O Hf O O O O O O O U O O O La O O O U O O O La O U U O O La O O O La O O O", "tags": "01110011101001001010010001100110000011100011000111010000011110111111101121121222211212222111122112211222212212121121222121121112222112111112121111111111111111111111111111", "positions_angstrom": [[3.092, 1.121, 7.565], [1.666, 9.553, 10.725], [5.432, 5.778, 9.558], [6.267, 9.125, 11.035], [2.183, 6.984, 5.774], [3.866, 6.94, 7.814], [7.808, 3.086, 16.336], [1.007, 8.095, 10.506], [4.45, 9.584, 13.906], [9.058, 6.115, 8.483], [4.012, 10.244, 12.529], [5.565, 9.463, 7.406], [1.804, 0.98, 8.53], [2.664, 5.976, 9.902], [3.583, 2.873, 5.751], [0.832, 9.074, 6.412], [1.718, 2.131, 9.65], [8.568, 6.41, 6.972], [2.096, 10.059, 9.255], [7.041, 9.083, 7.968], [3.903, 4.361, 8.048], [1.146, 6.627, 16.708], [1.005, 6.893, 8.085], [4.42, 4.039, 6.533], [9.868, 6.897, 6.083], [5.526, 7.71, 11.267], [8.358, 2.747, 9.677], [9.535, 0.22, 5.404], [8.294, 2.97, 8.033], [1.268, 2.652, 12.238], [5.263, 10.328, 11.436], [8.001, 0.454, 5.937], [0.483, 0.132, 6.139], [3.167, 1.306, 5.96], [6.786, 10.088, 5.199], [8.024, 4.979, 6.35], [3.994, 4.223, 15.157], [6.756, 1.481, 14.404], [8.956, 5.69, 10.012], [7.524, 7.674, 7.214], [7.779, 2.079, 5.758], [0.487, 0.898, 7.585], [6.936, 9.094, 9.559], [6.65, 8.466, 17.556], [7.997, 10.326, 7.466], [5.934, 3.531, 6.74], [3.774, 6.914, 6.17], [0.753, 1.868, 10.925], [6.719, 2.907, 15.173], [2.875, 9.373, 11.751], [7.532, 3.424, 6.682], [5.929, 5.159, 11.972], [3.947, 5.738, 8.921], [5.308, 9.598, 5.809], [4.627, 8.132, 5.458], [0.841, 7.464, 6.561], [4.285, 0.281, 5.392], [9.77, 2.261, 10.438], [7.512, 9.312, 12.059], [0.661, 0.252, 11.247], [2.312, 2.133, 13.422], [4.343, 5.45, 5.706], [1.197, 6.694, 9.692], [6.205, 6.291, 10.875], [8.294, 4.258, 10.261], [3.256, 5.05, 16.308], [5.21, 3.289, 15.726], [6.931, 6.798, 13.728], [7.026, 4.081, 14.048], [1.712, 0.873, 5.327], [6.195, 5.383, 13.55], [7.823, 6.627, 10.746], [3.848, 3.177, 22.758], [10.306, 5.752, 15.404], [10.549, 1.47, 20.945], [9.048, 8.423, 24.712], [9.461, 6.547, 20.614], [10.345, 3.172, 24.34], [2.434, 8.425, 23.24], [5.097, 3.173, 24.342], [6.569, 10.173, 22.95], [9.608, 2.408, 17.184], [1.049, 1.259, 17.172], [9.097, 6.672, 22.755], [3.607, 10.13, 20.692], [9.048, 1.425, 24.712], [10.345, 6.672, 24.34], [10.346, 10.172, 24.341], [7.682, 1.422, 23.237], [6.677, 8.175, 19.532], [2.596, 8.366, 21.186], [3.981, 3.018, 20.562], [3.005, 3.386, 14.182], [9.097, 10.171, 22.755], [3.799, 8.425, 24.716], [1.245, 8.29, 18.593], [9.719, 0.722, 18.765], [3.799, 4.929, 24.716], [2.433, 4.926, 23.241], [8.504, 7.942, 16.912], [2.211, 10.114, 19.22], [0.989, 4.923, 24.763], [3.799, 1.426, 24.715], [9.048, 4.924, 24.713], [1.32, 6.674, 22.952], [5.609, 3.429, 19.497], [9.099, 3.173, 22.754], [6.242, 8.422, 24.76], [3.172, 4.917, 20.856], [6.57, 3.172, 22.952], [2.897, 7.04, 18.83], [5.096, 10.172, 24.342], [1.353, 1.481, 19.228], [7.651, 8.876, 15.205], [6.241, 1.422, 24.763], [1.646, 9.072, 14.432], [1.319, 3.173, 22.953], [1.32, 10.175, 22.952], [7.683, 4.922, 23.237], [5.014, 1.11, 20.42], [2.432, 1.424, 23.241], [3.879, 6.83, 20.522], [8.041, 4.95, 20.858], [7.682, 8.423, 23.237], [6.564, 1.581, 19.216], [8.202, 2.949, 18.842], [9.914, 7.891, 15.27], [3.848, 10.174, 22.757], [5.096, 6.672, 24.341], [6.569, 6.672, 22.95], [3.848, 6.676, 22.756], [8.255, 6.943, 18.904], [7.938, 1.536, 21.088], [0.99, 8.423, 24.764], [7.398, 10.154, 19.46], [9.467, 0.816, 15.819], [9.415, 3.329, 20.63], [0.319, 6.588, 19.15], [9.564, 9.775, 13.456], [0.99, 1.422, 24.764], [4.988, 8.718, 20.431], [6.241, 4.922, 24.762], [7.991, 8.295, 21.14], [2.841, 2.816, 18.955], [0.63, 10.209, 15.665], [10.089, 8.967, 17.546], [10.56, 4.871, 20.997], [2.606, 1.458, 21.122], [1.762, 4.895, 18.317], [4.727, 5.424, 14.28], [10.453, 8.801, 20.302], [0.168, 3.17, 18.895], [8.684, 8.017, 13.573], [7.339, 1.782, 10.425], [1.444, 1.252, 14.432], [5.958, 1.058, 17.495], [6.991, 4.925, 18.328], [0.027, 5.792, 10.417], [9.205, 10.362, 20.514], [2.775, 7.32, 15.389], [5.63, 6.387, 19.617], [8.564, 6.011, 16.417], [8.042, 1.052, 12.486], [3.48, 1.28, 12.682], [4.323, 7.852, 16.18], [9.488, 6.183, 13.507], [5.712, 10.0, 15.874], [1.65, 6.321, 14.266], [2.068, 9.06, 16.789], [10.538, 3.97, 16.289]]}, "run_times": ["melt and quench of 2 cells with the learned potential PET-MAD, 64 runs (170 atoms): 2,102 to 7,234 s each on 4 vCPUs (AMD EPYC, Intel Xeon).", "r²SCAN relaxation, 128 runs (170 atoms): 391 to 4,549 s each on 16 vCPUs (AMD EPYC, Intel Xeon).", "HSE06 single point, 4 runs (170 atoms): 601 to 2,364 s each on 16 vCPUs (AMD EPYC, Intel Xeon)."]}